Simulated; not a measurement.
{"formula": "PdAlCr4S8", "space_group": "I-4m2", "property": "band gap", "method": {"name": "HSE06, without phonons or spin–orbit coupling", "program": "dft", "known_error": "In our tests on 44 magnetic insulators of 3d metals, HSE06 missed the measured gap, mostly an edge of absorption, by 0.7 eV on average, and was usually too wide."}, "notes": ["Whether the gap is direct is judged in the zone of the magnetic cell, which is twice as large as the crystal's primitive cell and folds its bands.", "HSE06 can open a false gap in a magnetic chalcogenide, pnictide or intermetallic compound of V, Cr, Fe, Co or Ni that is really a metal, or make a real gap far too wide: in one of our tests three times the measured one.", "The remaining notes are on the crystal's structure and ground state.", "r²SCAN can choose the wrong magnetic order, or give one to a crystal that really has none."], "caution": "The crystal's structure or ground state is in some doubt; see the notes after the results.", "values": {"band_gap_eV": 1.35, "gap_type": "indirect, but nearly direct", "least_direct_gap_eV": 1.38}, "structure": {"cell": {"a": 7.176, "c": 9.675}, "sites": [["Pd", "2a", 0, 0, 0], ["Al", "2c", 0, 0.5, 0.25], ["Cr", "8i", 0.2609, 0, 0.3715], ["S", "8i", 0.2303, 0, 0.6222], ["S", "8i", 0.2793, 0, 0.1245]], "relaxed_in": "r²SCAN", "starting_structure": "a guess, made by putting other elements into another crystal's structure, and relaxing or resizing it with learned potentials"}, "ground_state": {"method": "r²SCAN", "program": "dft", "energy_above_hull_meV_per_atom": 15, "band_gap_eV": 0.44, "magnetic_order": "antiferromagnetic"}, "notes_on_the_results": {"notes": ["The remaining notes are on the crystal's structure and ground state.", "The crystal's relaxation began in space group F-43m with 14 atoms in the primitive cell, and didn't keep that symmetry.", "Against the structure on which the magnetic orders were first compared, the lowest one's relaxation strains the crystal by up to 3.4% and shifts atoms by up to 0.13 Å."]}, "run_times": {"this_property": ["HSE06 single point with band energies (28 atoms, 3×3×3 k-mesh, bands at 6 k-points, spin-polarised): 76 s on 32 vCPUs (AMD EPYC)."]}}